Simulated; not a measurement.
{"formula": "La4Cu2O", "space_group": "I4/mmm", "property": "optical response and colour of a metal", "method": {"name": "r²SCAN", "program": "dft", "known_error": "In our tests on 21 metals, its reflectance near 633 nm missed the measured one by 4 percentage points in the median, but by 19 to 28 in copper, TiN and AuAl₂, and in an earlier test by 38 in VN."}, "notes": ["The spectrum is that of independent particles, without local fields or spin–orbit coupling. The free electrons' damping isn't calculated, but taken as 0.1 eV. The transitions between bands are smeared by 0.1 eV, and their lifetimes, which would smooth peaks and dips, are left out.", "A reflectance is a flat surface's at normal incidence, and the colour is that of its mirror reflection in daylight. They and ε are means over polarisations. The film is free-standing and has that mean ε, and the sunlight is AM1.5G. The sphere is far smaller than the wavelength, and a value for a range is a mean over photon energy.", "r²SCAN puts the filled d bands of Cu too high, so any transitions from them begin too low, in a true metal by some tenths of an eV. r²SCAN misplaces the f levels of La, so the transitions from or to them are unreliable.", "The lowest plasmon is taken as the first energy at which ε₁ rises through zero with an ε₂ under 2, or under 5 if that zero is sharp. The strongest peak of energy loss can lie far higher. Over 8 eV ε₁ often grazes zero, so the plasmon can be many eV wide, and another zero could have counted. Its energy hasn't been tested against measurement."], "structure": {"cell": {"a": 4.993, "c": 14.35}, "sites": [["La", "4c", 0, 0.5, 0], ["La", "4e", 0, 0, 0.1901], ["Cu", "4e", 0, 0, 0.3815], ["O", "2a", 0, 0, 0]], "relaxed_in": "r²SCAN", "starting_structure": "a calculated one from the Alexandria database"}, "values": {"unscreened_plasma_energy_of_free_electrons_eV": 3.13, "least_unscreened_plasma_energy_over_polarisations_eV": 1.55, "polarisation_of_plasmon_and_onset": "across c", "lowest_plasmon_eV": 8.03, "interband_onset_eV": null, "reflectance_percent": {"450 nm": 49, "550 nm": 56, "633 nm": 56, "650 nm": 56}, "permittivity_at_633_nm": {"ε1": -3.2, "ε2": 17}, "interband_ε2": {"0.5 eV": 41, "0.75 eV": 35, "1 eV": 30, "1.25 eV": 22, "1.5 eV": 18, "2 eV": 17, "3 eV": 8.4, "5 eV": 4.7}, "plasmonic_quality_−ε1/ε2_at_633_nm": 0.18, "colour_CIELAB": {"L*": 79, "a*": -3, "b*": 6, "C*": 7}, "sunlight_absorbed_by_an_opaque_piece_percent": 44, "daylight_through_a_10_nm_film_percent": 29, "width_of_hyperbolic_range_eV": 0.0, "absorption_of_a_small_sphere_in_water_um2_per_um3": {"400 to 700 nm": 23, "700 to 1350 nm": 6.4}, "mean_interband_ε2_from_800_to_2500_nm": 28}, "ground_state": {"method": "r²SCAN", "program": "dft", "energy_above_hull_meV_per_atom": 45, "magnetic_order": "none"}, "notes_on_the_results": {"notes": ["The free electrons' plasma energy is 3.13 eV (3.7 across c and 1.6 along c). The plasmon is given for light polarised across c, where the crystal conducts best. That polarisation's ε₁ first rises through zero at 1.47 eV, but with an ε₂ of 20 that is too damped to count as a plasmon. The lowest zero that is sharp, or has little loss, is the plasmon at 8.03 eV.", "For light polarised across c, the ε₂ of the transitions between bands is already over 1 at 0.3 eV, the lowest energy that is looked at, so no onset is given. A clear window, in which it stays under 1 just above the plasmon, is looked for only where the plasmon lies under 5 eV.", "At 633 nm, by axis, ε is −5.4 + 17i across c and 1.2 + 18i along c. Depending on the polarisation, it reflects 58% across c and 51% along c, a contrast of 7 points.", "The absorption of a small sphere of it in water has no strong, clear peak between 0.5 and 5 eV, but rises to 97 μm² per μm³ by 5 eV. The sphere's plasmon needs ε₁ near −3.5 and a small ε₂.", "From 0.3 eV, the lowest energy that is looked at, to 1.12 eV, ε₁ is negative for one polarisation and positive for another, and that is the widest of several such stretches. But to count as hyperbolic it has to be larger in size than ε₂ in both, and no such range is 0.05 eV wide. Within that stretch it comes nearest at 0.36 eV, where ε is −95 + 81i across c and 32 + 62i along c."]}, "run_times": {"this_property": ["r²SCAN single point with independent-particle optics (7 atoms, 392 k-points, 98 empty bands): 36 min on 4 vCPUs (AMD EPYC)."]}}